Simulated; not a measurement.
{"formula": "CsAu2F7", "space_group": "C2/c", "property": "point defect", "of": {"defect": "O on F's site", "site": ["F", "4e", 0, 0.6805, 0.25]}, "method": {"name": "r²SCAN supercell at one k-point, searched from several starting structures in PBEsol, corrected for its size, and set against HSE06's band edges", "program": "VASP 6.6.1, with our DFT code for the band edges and the permittivity, and pydefect 0.10.1 for the correction", "known_error": "Twenty-four acceptors' levels were 0.26 eV from measured ones on average, and mostly too deep; formation energies were 0.5 eV off for Schottky and Frenkel pairs, nearly all in halides, and a like calculation of neutral oxygen vacancies was 0.8 eV off."}, "notes": ["F₂ and O₂ are taken as no richer than at 1000 K and 1 bar, and all else is at 0 K.", "The remaining notes are on the crystal's structure and ground state.", "In our tests on compounds of Rh, Ir, Pd, Pt or Au with oxygen or a halogen, the gap in r²SCAN was typically 30 to 50% narrower than HSE06's, which may itself be too wide.", "With spin–orbit coupling a gap in r²SCAN is usually too narrow, so it needn't be nearer the real one than the gap without."], "caution": "Some of these results are doubtful; see the notes after them.", "values": {"host_band_gap_eV": 4.01, "stable_charges": [0, -1], "further_charges_may_be_stable": true, "transition_levels": [{"charges": "0/-1", "above_valence_band_eV": 2.92, "below_conduction_band_eV": 1.09}], "formation_energy_with_fermi_level_at_valence_band_top_eV": {"0": 1.36, "-1": 4.28}, "formation_energy_with_fermi_level_in_mid_gap_eV": 1.36, "growth_for_these_energies": {"favours_the_defect": "most", "chemical_potentials_from_elements_at_0_K_eV": {"O": -1.1, "F": -1.51}, "in_equilibrium_with": ["O₂ gas at 1000 K and 1 bar", "solid CsAuF₄ from the Materials Project", "solid Au₃F₈ from the Materials Project"]}, "unpaired_electrons": {"0": 1, "-1": 0}, "capture_of_a_carrier": {"charge_before": -1, "captures": "hole", "zero_phonon_line_eV": 2.92, "relaxation_energy_eV": 0.63, "mean_phonon_energy_meV": 48, "huang_rhys_factor": null, "classical_barrier_to_nonradiative_capture_eV": 2.09, "emission_peak_if_radiative_eV": 2.29, "emission_width_at_300_K_eV": 0.48}}, "structure": {"cell": {"a": 11.452, "b": 10.803, "c": 7.464, "beta": 125.14}, "sites": [["Cs", "4e", 0, 0.193, 0.25], ["Au", "8f", 0.1868, 0.3999, 0.8533], ["F", "4e", 0, 0.6805, 0.25], ["F", "8f", 0.1322, 0.0333, 0.0486], ["F", "8f", 0.1421, 0.453, 0.4478], ["F", "8f", 0.2328, 0.2509, 0.7628]], "relaxed_in": "r²SCAN", "starting_structure": "a calculated one from the Materials Project"}, "ground_state": {"method": "r²SCAN", "program": "our DFT code", "energy_above_hull_meV_per_atom": 0, "magnetic_order": "none"}, "notes_on_the_results": {"notes": ["Charges from +1 to −1 were calculated, in a supercell of 80 atoms whose images lie 11.5 Å apart. There, at one mean-value k-point, away from Γ, VASP relaxed eleven defect structures with PBEsol, and then, with r²SCAN, the best at each charge that the defect held. A relaxation stops, often at its first step in the second functional, once it is predicted to gain under 4 meV more in the first or 8 meV in the second, and that gain is counted. One that runs out of steps may have up to 50 meV left. The size correction (after Kumagai and Oba) uses a static permittivity of 4.0 to 5.3 by axis. Of three sites it is on the one that is lowest at a charge of −1, by 0.09 and 1.59 eV in PBEsol. Its other charges were started only there, and on another site its levels may differ. Of the four sites that F has, only three were calculated.", "Aligned by the mean electrostatic potential, HSE06's valence-band top lies 1.06 eV below r²SCAN's, and its conduction-band bottom 0.64 eV above r²SCAN's, whose gap is 2.30 eV with the supercell's settings. These values leave out spin–orbit coupling, which narrows the ground state's gap by 0.13 eV. Unless it is said below, a deep level stays put while those edges move, so its depth changes by that edge's shift.", "At a charge of −1, it has 2 Au at 1.94 Å, where F had 2 Au at 2.01 Å. At a charge of 0, with one unpaired electron and 58% of the atoms' spin on one O, it has 2 Au at 1.91 Å, where F had 2 Au at 2.01 Å. At a charge of +1, it has 2 Au at 1.90 Å, where F had 2 Au at 2.01 Å.", "At a charge of −1 the defect can capture a hole from the valence-band top, which frees 2.92 eV. The atoms then move, by 5.4 amu^½ Å in mass-weighted distance, and give 0.63 eV to phonons, so the emission peaks at 2.29 eV. Of that relaxation, 0.31 eV is the correction for the cell's size, mostly for the ions' polarisation beyond it. The motion and its forces are only those within the cell. By the forces that set off that motion, the phonons' mean energy is 48 meV, and so the Huang–Rhys factor is 13. That makes the band 0.41 eV wide at half its height in the cold, and 0.48 eV at 300 K. The two states' parabolas cross 2.1 eV up, which is the classical barrier to capture without light. Any error in HSE06's gap passes into these energies. Stiff modes rule the phonons' mean energy, and far softer ones the atoms' motion, so that Huang–Rhys factor can't be trusted. The hole is taken from its band's edge, though by this method it first traps itself in this crystal, by 0.80 eV, which would lower the zero-phonon line by as much. In our tests in GaN, this method's emission peaks were 0.15 to 0.9 eV too low.", "At a charge of −1 at least one starting structure didn't settle, or rearranged the whole cell, and is left out.", "At a charge of +1, but for the move of the valence-band top to HSE06's, holes are bound hardly more deeply than in the perfect crystal, if at all, and may lie on the host. So that charge isn't counted. Whether a charge more positive than 0 is stable isn't known, since that turns on an energy that this method can't give.", "These numbers aren't settled, and are only for information. With the Fermi level at the valence-band top, the formation energy came out at 0.95 eV at a charge of +1. Counted from the valence-band top, the runs put the level (+1/0) at 0.41 eV.", "Only the nearest neighbours are listed, so longer bonds may be left out. HSE06 often makes so wide a gap too narrow, by a few tenths of an eV or, in the widest, by over 2 eV, so levels may lie further from one edge or both than is given, and one just inside the true gap may be missed. The edges' error also passes into the formation energies of charged states, and of those with a shallow or localised carrier."]}, "run_times": {"this_property": ["Our DFT code, r²SCAN single point (20 atoms, 3×3×3 k-mesh): 12 s on 4 vCPUs (Intel Xeon).", "Our DFT code, HSE06 single point with band energies (20 atoms, 3×3×3 k-mesh, bands at 6 k-points): 2.6 min on 16 vCPUs (AMD EPYC).", "Our DFT code, r²SCAN single point with band energies (20 atoms, 48 k-points, bands at 4 k-points): 27 s on 4 vCPUs (Intel Xeon).", "Our DFT code, r²SCAN DFPT Γ-point phonons, permittivity and Born charges with their ground state (20 atoms, 45 k-points, further k-points of its own for the field's response): 76 s on 16 vCPUs (AMD EPYC).", "pydefect, finite-size charge corrections, 10 runs: 2 to 4 s each on 4 vCPUs, summing to 26 s.", "Its runs, timed or not, include those on the perfect crystal, and any on an element, but not those behind its hull of competing phases."]}}